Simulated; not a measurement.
{"formula": "Ba2PuZrO6", "space_group": "Fm-3m", "property": "orbital make-up of the electronic states", "method": {"name": "r²SCAN+U (U = 1 eV on Pu), with Löwdin's projections of the states", "program": "dft", "known_error": "We haven't tested it with a U on an f shell, and without a U another choice of orbitals often changes a share by 10 to 60% of itself, and typically moves a centre by 0.1 eV, or by 0.3 for an early metal's d and 0.7 for a metal's p."}, "notes": ["The DFT code projects the states on free atoms' orbitals, made orthogonal by Löwdin's method, and our own script averages over energy, so counts and shares are approximate.", "A shell's centre is the mean energy of the middle 80% of its filled states, over all its element's atoms, and its marks are the means around their 10% and 90% points. Its count includes its share of the bonds, so a formally empty shell has one too.", "What a shell has below the lowest energy that is counted, as in the 2s bands of N, O and F, is left out, so its count can be short.", "Energies are from the valence-band top, and states are counted down to −12 eV, or −17 for Ba 5p. A shell may have gaps between its marks, so its centre is a mean and needn't be a level. Weight in a distant band can pull a mark far out, and the centre too.", "The U lowers the filled states of the shell that it acts on and raises the empty ones, so these figures depend on its size.", "In reality the 5f states of Pu are much changed by spin–orbit coupling and by correlation, which are left out, so their figures are only a rough guide.", "The shares of the highest filled and the lowest empty state are means over any states that are degenerate with them. Those within 0.3 eV can differ, since a flatter band nearby can outweigh that state.", "The rest of the states lies in shells that aren't named, such as most elements' outer s, or in no orbital, as between the atoms. Most metals' empty p shells aren't projected on, so their neighbours' counts and shares take in part of that weight.", "The empty d shell of Ba is projected on for the shares, and not for the counts.", "The d shells of Ba and Pu are wide enough to take in part of the neighbours' states, so their weight in the filled states can be too high.", "These states are calculated without spin–orbit coupling, which would split Ba 5p.", "The remaining notes are on the crystal's structure and ground state.", "With spin–orbit coupling a gap in r²SCAN+U is usually too narrow, so it needn't be nearer the real one than the gap without.", "r²SCAN+U can choose the wrong magnetic order, or give one to a crystal that really has none."], "caution": "The crystal's structure or ground state is in some doubt; see the notes after the results.", "values": {"filled_shells": {"Ba 5p": {"electrons_per_atom": 5.9, "centre_eV": -12.19, "lower_mark_eV": -12.4, "upper_mark_eV": -11.8}, "Pu 6d": {"electrons_per_atom": 1.5, "centre_eV": -3.52, "lower_mark_eV": -4.5, "upper_mark_eV": -2.6}, "Pu 5f": {"electrons_per_atom": 4.8, "centre_eV": -1.16, "lower_mark_eV": -3.2, "upper_mark_eV": -0.1}, "Zr 4d": {"electrons_per_atom": 1.8, "centre_eV": -3.77, "lower_mark_eV": -4.5, "upper_mark_eV": -2.6}, "O 2p": {"electrons_per_atom": 5.0, "centre_eV": -2.75, "lower_mark_eV": -4.2, "upper_mark_eV": -1.5}}, "shares_within_0.3_eV_of_the_valence_band_top_percent": {"Pu 5f": 73, "O 2p": 22, "Ba 5d": 1, "Zr 4d": 1, "the rest": 2}, "shares_within_0.3_eV_of_the_conduction_band_bottom_percent": {"Pu 5f": 84, "O 2p": 10, "Zr 4d": 2, "Ba 5d": 1, "the rest": 3}, "shares_of_the_highest_filled_state_percent": {"Pu 5f": 76, "O 2p": 21, "Zr 4d": 1, "the rest": 2}, "shares_of_the_lowest_empty_state_percent": {"Pu 5f": 85, "O 2p": 9, "Zr 4d": 2, "Ba 5d": 1, "the rest": 3}}, "structure": {"cell": {"a": 8.622}, "sites": [["Ba", "8c", 0.25, 0.25, 0.25], ["Pu", "4a", 0, 0, 0], ["Zr", "4b", 0.5, 0.5, 0.5], ["O", "24e", 0.2569, 0, 0]], "relaxed_in": "r²SCAN+U (U = 1 eV on Pu)", "starting_structure": "a calculated one from the Open Quantum Materials Database"}, "ground_state": {"method": "r²SCAN+U", "program": "dft", "energy_above_hull_meV_per_atom": 24, "magnetic_order": "antiferromagnetic"}, "notes_on_the_results": {"notes": ["The highest energy at which Ba 5p holds most of the states is −12.01 eV, and the next band begins 7.30 eV above that.", "The remaining notes are on the crystal's structure and ground state.", "The ground state's moments on plutonium are the spins alone, without the orbital moments that spin–orbit coupling brings. The real moments on plutonium, and their order, may be quite different, or they may vanish.", "An order of the f orbitals strains the crystal by up to 0.6% and shifts atoms by up to 0.04 Å, which is averaged out in the structure that is given.", "The electrons with a U may settle in several states, and this is the lowest that a search found in this cell."]}, "run_times": {"this_property": ["r²SCAN+U single point with density of states, 2 runs (20 atoms, 75 k-points, 726-point k-mesh for the density of states, spin-polarised): 2.0 to 2.7 min each on 16 vCPUs (Intel Xeon).", "Of these, the runs added for the analysis of the shells (methods run: r²SCAN+U) used 43 vCPU-minutes.", "Of these, the runs added for the analysis of the band edges (methods run: r²SCAN+U) used 33 vCPU-minutes.", "A calculation may also rest on runs that weren't added for it."]}}